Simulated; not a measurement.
{"material": "Al0.75Sc0.25N with La on 16.7% of the cation sites, as a (0001) film at -1% biaxial strain", "wanted": "its permittivity, stiffness and piezoelectric constants", "series": ["Wurtzites with 8 La on cation sites, in a cell of 48 formula units, as a film at -1% strain: the host changes", "Al0.75Sc0.25N with 8 X on cation sites, in a cell of 48 formula units, as a film at -1% strain: the element X changes", "Al0.75Sc0.25N with n La on cation sites, in a cell of 48 formula units, as a film at -1% strain: the number n changes", "Al0.75Sc0.25N with 8 La on cation sites, in a cell of 48 formula units, as a film: the strain changes"], "method": "Plane-wave PAW DFT in our DFT code, at 0 K, in a neutral periodic cell of 48 formula units, Al28Sc12La8N48, with a smooth cutoff centred at 570 eV (510 in HSE06). Structures were searched with the learned potential PET-MAD, and relaxed on the forces of r²SCAN+rVV10. The cations are in one fixed quasi-random arrangement. The film is a bulk cell with no surfaces, whose plane is held at this strain from the same composition's stress-free wurtzite phase (positive is tensile). Its height is free. Values in r²SCAN, PBEsol and LDA are each relaxed again in that functional, on its own lattice. Gaps are between the last filled and the first empty level on four k-points that include Γ, after a search for lower electronic states, and HSE06's are on the r²SCAN+rVV10 structures. Optical permittivities and Born charges are by perturbation theory, on k-points that our DFT code refines. The ions' harmonic response, the stiffness and the Berry phases are by finite differences on the k-point (¼, ¼, ¼).", "definitions": "Permittivities are relative and at fixed strain, stiffnesses are at fixed field, and piezoelectric constants are the proper ones. All are those of one domain, with no part from moving walls, hopping defects or a change of phase. Axis 3 is c, from a cation to the anion that it bonds along c, and the tensors are averaged about it. d33f = e33/C33 and e31f = e31 − e33·C13/C33 are a clamped film's, kt² = e33²/(e33² + ε₀·ε33·C33), and the sound speed is the longitudinal one at open circuit. Stiffnesses are the slopes of the stress in the strained state, and C13 is that of σ3. The effective polar frequency is that at which one vibration with all the Born charges' strength would give the ions' part of the permittivity. The shifts are means along axis 3, for a field or a strain along it, and linearity is tested only there. Coordinations are Hoppe's effective ones.", "known_errors": ["Mean errors of r²SCAN+rVV10 against measurements at room temperature, with marks that were set beforehand: undoped wurtzites' stiffness, 5% on 15 values (mark 10%); undoped wurtzites' piezoelectric constants, 17% on 6 values (mark 20%); undoped wurtzites' static permittivity, 8% on 5 values (mark 15%); AlScN's stiffness, 5% on 14 values (mark 10%) and 8% on 6 changes with doping (mark 50%); AlScN's piezoelectric constants e, 10% on 11 values (mark 20%) and 22% on 2 changes with doping (mark 50%); AlScN's piezoelectric constants d, 13% on 7 values (mark 30%); d33 in wurtzite alloys other than AlScN, 57% on 4 values (mark 30%), which misses; their gain in d33, 37% on 6 changes with doping (mark 50%); AlN alloys' coupling, 36% on 7 values (mark 30%) and 65% on 2 changes with doping (mark 50%), which misses; AlN alloys' sound speed, 6% on 5 values (mark 7%) and 20% on 3 changes with doping (mark 50%); AlN alloys' static permittivity, 19% on 8 values (mark 20%); wurtzites' optical permittivity, 12% on 11 values (mark 10%) and 37% on 5 changes with doping (mark 50%), which misses.", "For AlN and its alloys alone, the sizes were off by these amounts: static permittivity −35 to +15% (9 values); constants e −13 to +24% (14 values); constants d −22 to +28% (9 values); coupling −4 to +94% (7 values); stiffness −16 to +14% (19 values); optical permittivity −6 to −3% (3 values).", "Most alloys' measured values are films' or resonators', and laboratories differ by up to about half, so that error may not all be the method's. Strained films, GaN's piezoelectric constants and hosts other than AlN, GaN and ZnO weren't checked against measurements.", "Against denser k-meshes, in three alloys, the semilocal permittivities, stiffnesses and e33 moved by 0.2% at most, and the shears' e by under 2%.", "In 8 polar cells VASP, along our DFT code's patterns of shifts, differed on average by 12.6% in the ions' part of ε33, 1.2% in e33 and 0.3% in C33.", "In 12 nitride alloys, the standard deviation between two or three quasi-random arrangements was 0 to 8% in e33, 1 to 12% in d33f and 0 to 5% in ε33."], "phases": {"wurtzite": {"static_permittivity_33": {"r²SCAN+rVV10": 15.67, "r²SCAN": 15.83, "PBEsol": 16.57, "LDA": 16.28}, "static_permittivity_11": {"r²SCAN+rVV10": 12.75, "r²SCAN": 12.72, "PBEsol": 13.48, "LDA": 13.41}, "optical_permittivity_33": {"r²SCAN+rVV10": 5.8, "r²SCAN": 5.77, "PBEsol": 6.4, "LDA": 6.37}, "optical_permittivity_11": {"r²SCAN+rVV10": 5.7, "r²SCAN": 5.66, "PBEsol": 6.26, "LDA": 6.25}, "e33_C_per_m2": {"r²SCAN+rVV10": 1.72, "r²SCAN": 1.68, "PBEsol": 1.87, "LDA": 1.97}, "e31_C_per_m2": {"r²SCAN+rVV10": -0.75, "r²SCAN": -0.69, "PBEsol": -0.78, "LDA": -0.84}, "e15_C_per_m2": {"r²SCAN+rVV10": -0.65, "r²SCAN": -0.61, "PBEsol": -0.66, "LDA": -0.71}, "d33f_pm_per_V": {"r²SCAN+rVV10": 7.42, "r²SCAN": 7.28, "PBEsol": 8.8, "LDA": 8.9}, "e31f_C_per_m2": {"r²SCAN+rVV10": -1.62, "r²SCAN": -1.52, "PBEsol": -1.8, "LDA": -1.94}, "thickness_coupling_kt2_percent": {"r²SCAN+rVV10": 8.4, "r²SCAN": 8.0, "PBEsol": 10.1, "LDA": 10.8}, "C33_GPa": {"r²SCAN+rVV10": 232, "r²SCAN": 230, "PBEsol": 212, "LDA": 221}, "C11_GPa": {"r²SCAN+rVV10": 221, "r²SCAN": 223, "PBEsol": 210, "LDA": 217}, "C12_GPa": {"r²SCAN+rVV10": 134, "r²SCAN": 131, "PBEsol": 130, "LDA": 137}, "C13_GPa": {"r²SCAN+rVV10": 117, "r²SCAN": 114, "PBEsol": 116, "LDA": 124}, "C44_GPa": {"r²SCAN+rVV10": 59, "r²SCAN": 61, "PBEsol": 55, "LDA": 56}, "sound_speed_along_c_km_per_s": {"r²SCAN+rVV10": 7.76, "r²SCAN": 7.73, "PBEsol": 7.48, "LDA": 7.56}, "gap_eV": {"r²SCAN+rVV10": 2.5, "r²SCAN": 2.54, "PBEsol": 2.07, "LDA": 2.11, "HSE06": 3.28}, "lattice_constants_A": {"r²SCAN+rVV10": [3.33, 5.262], "r²SCAN": [3.336, 5.274], "PBEsol": [3.334, 5.241], "LDA": [3.307, 5.195]}, "what_explains_them_in_r²SCAN+rVV10": {"c_over_a": 1.58, "mean_u": 0.3882, "least_and_most_buckling_of_a_column_A": [0.25, 0.78], "volume_per_cation_site_A3": 25.27, "density_g_per_cm3": 4.215, "by_element": {"Al": {"coordination": 3.9, "bond_A": 1.916, "bader_charge_e": 2.48, "born_charge_11_33_e": [2.66, 2.74], "shift_against_N_pm_per_MV_per_cm": 0.34, "shift_against_N_pm_per_percent_of_strain": 0.73}, "La": {"coordination": 4.0, "bond_A": 2.337, "bader_charge_e": 1.79, "born_charge_11_33_e": [3.89, 3.91], "shift_against_N_pm_per_MV_per_cm": 0.52, "shift_against_N_pm_per_percent_of_strain": 1.69}, "Sc": {"coordination": 4.0, "bond_A": 2.1, "bader_charge_e": 1.88, "born_charge_11_33_e": [3.12, 3.3], "shift_against_N_pm_per_MV_per_cm": 0.55, "shift_against_N_pm_per_percent_of_strain": 1.99}, "N": {"coordination": 3.4, "bond_A": 1.964, "bader_charge_e": -2.21, "born_charge_11_33_e": [-2.98, -3.08]}}, "mean_stress_in_the_plane_GPa": -2.3, "effective_polar_frequency_11_33_per_cm": [489, 428], "ions'_part_of_the_permittivity_33": {"linear": 9.86, "between fields of ±1 MV/cm": 9.83}, "with_the_ions_clamped": {"e33_C_per_m2": -0.7, "C33_GPa": 342}, "ions'_part_of_e33_C_per_m2": {"linear": 2.42, "between strains of ±0.5%": 2.43}}}}, "changes": {"from": "Al0.75Sc0.25N with La on 16.7% of the cation sites, as a (0001) film at 0% biaxial strain", "the wurtzite phase's static permittivity along c": {"r²SCAN+rVV10": -0.37, "r²SCAN": -0.38, "PBEsol": -0.44, "LDA": -0.41, "methods_agree_on_the_sign": "yes"}, "the wurtzite phase's e33, in C/m²": {"r²SCAN+rVV10": -0.27, "r²SCAN": -0.25, "PBEsol": -0.29, "LDA": -0.3, "methods_agree_on_the_sign": "yes"}, "the wurtzite phase's d33 with its plane clamped, in pm/V": {"r²SCAN+rVV10": -1.82, "r²SCAN": -1.73, "PBEsol": -2.27, "LDA": -2.35, "methods_agree_on_the_sign": "yes"}, "the wurtzite phase's thickness coupling kt², in %": {"r²SCAN+rVV10": -3.1, "r²SCAN": -2.8, "PBEsol": -3.6, "LDA": -3.9, "methods_agree_on_the_sign": "yes"}, "the wurtzite phase's C33, in GPa": {"r²SCAN+rVV10": 17, "r²SCAN": 15, "PBEsol": 17, "LDA": 19, "methods_agree_on_the_sign": "yes"}}, "r²SCAN+rVV10_structure_of_the_wurtzite_phase": {"cell_A": [[9.99, 0.0, 0.0], [0.0, 11.536, 0.0], [0.0, 0.0, 10.524]], "fractional_positions": {"Al": "0.0046 0.0014 0.0045; 0.1636 0.2405 0.0219; 0.9959 0.1564 0.2475; 0.1685 0.4136 0.2265; 0.9958 0.0027 0.4963; 0.9979 0.1473 0.7521; 0.0030 0.4894 0.0201; 0.1658 0.9290 0.2535; 0.0079 0.5133 0.5057; 0.1569 0.7621 0.5162; 0.9999 0.6759 0.7590; 0.1589 0.9213 0.7488; 0.3480 0.1641 0.2520; 0.5003 0.4059 0.2630; 0.5162 0.2492 0.4900; 0.3384 0.4975 0.0205; 0.4942 0.7554 0.0119; 0.5026 0.9255 0.2484; 0.4840 0.7520 0.4909; 0.4901 0.9173 0.7586; 0.8506 0.2387 0.0037; 0.6697 0.1707 0.2401; 0.8366 0.2431 0.4948; 0.6739 0.1564 0.7584; 0.8364 0.7598 0.0151; 0.8339 0.9335 0.2428; 0.6537 0.4933 0.4874; 0.8466 0.9201 0.7732", "La": "0.1724 0.2562 0.4788; 0.1728 0.4181 0.7813; 0.0164 0.6725 0.2510; 0.6639 0.0195 0.5096; 0.8380 0.3996 0.7300; 0.6711 0.4829 0.0027; 0.8121 0.7550 0.5042; 0.6557 0.6748 0.7676", "Sc": "0.1685 0.7537 0.9799; 0.3213 0.9928 0.0091; 0.4920 0.2491 0.9951; 0.3353 0.9866 0.4869; 0.3314 0.1554 0.7499; 0.4912 0.4057 0.7176; 0.3363 0.6847 0.2445; 0.3322 0.5173 0.4705; 0.3339 0.6742 0.7361; 0.6677 0.9982 0.9823; 0.8375 0.3960 0.2669; 0.6562 0.6723 0.2332", "N": "0.0067 0.0024 0.1865; 0.1701 0.2390 0.2096; 0.9790 0.1560 0.4269; 0.1522 0.4473 0.4139; 0.9975 0.9940 0.6870; 0.1509 0.2289 0.7023; 0.0050 0.1593 0.9437; 0.1738 0.4115 0.0091; 0.9980 0.4807 0.1938; 0.1894 0.7866 0.1687; 0.0117 0.6713 0.4698; 0.1468 0.9163 0.4381; 0.0082 0.5290 0.6850; 0.1555 0.7620 0.7057; 0.9874 0.6527 0.9558; 0.1509 0.9262 0.9273; 0.3340 0.0055 0.2119; 0.5016 0.2514 0.1934; 0.3753 0.1563 0.4319; 0.4993 0.4038 0.4444; 0.3286 0.9869 0.6946; 0.5208 0.2250 0.6753; 0.3171 0.1648 0.9516; 0.4612 0.4122 0.9197; 0.3460 0.4951 0.2052; 0.4952 0.7740 0.1859; 0.3135 0.6968 0.4470; 0.5020 0.8995 0.4234; 0.3363 0.5102 0.6645; 0.4887 0.7772 0.6689; 0.3501 0.6549 0.9496; 0.4857 0.9025 0.9371; 0.6619 0.0096 0.1960; 0.8389 0.2283 0.1818; 0.6780 0.2031 0.4154; 0.8442 0.4167 0.4707; 0.6675 0.9900 0.7493; 0.8327 0.2006 0.6712; 0.6821 0.1828 0.9356; 0.8744 0.3935 0.9542; 0.6618 0.4827 0.2197; 0.8245 0.7756 0.1967; 0.6172 0.6471 0.4339; 0.8484 0.9342 0.4203; 0.6515 0.4968 0.6681; 0.8520 0.7667 0.7270; 0.6669 0.6871 0.9956; 0.8521 0.9162 0.9543"}}, "run_times": ["one phase's search with PET-MAD, and its r²SCAN+rVV10 relaxations in our DFT code, 2 runs (96 atoms): 244 to 362 s each on 4 vCPUs (AMD EPYC).", "one phase's r²SCAN+rVV10 relaxations in our DFT code as a clamped film, with starts and steps from PET-MAD (96 atoms): 114 s on 8 vCPUs (AMD EPYC).", "r²SCAN+rVV10 relaxations and responses to fields and strains, for 1 phase, in our DFT code (96 atoms): 969 s on 16 vCPUs (AMD EPYC).", "the phases relaxed again in r²SCAN, in our DFT code, with steps from PET-MAD (96 atoms): 533 s on 8 vCPUs (Intel Xeon).", "r²SCAN relaxations and responses to fields and strains, for 1 phase, in our DFT code (96 atoms): 2,504 s on 16 vCPUs (Intel Xeon).", "the phases relaxed again in PBEsol, in our DFT code, with steps from PET-MAD (96 atoms): 334 s on 8 vCPUs (Intel Xeon).", "PBEsol relaxations and responses to fields and strains, for 1 phase, in our DFT code (96 atoms): 723 s on 16 vCPUs (Intel Xeon).", "the phases relaxed again in LDA, in our DFT code, with steps from PET-MAD (96 atoms): 154 s on 8 vCPUs (Intel Xeon).", "LDA relaxations and responses to fields and strains, for 1 phase, in our DFT code (96 atoms): 489 s on 16 vCPUs (AMD EPYC).", "HSE06 single points in our DFT code, with a search for lower electronic states (96 atoms): 170 s on 16 vCPUs (AMD EPYC)."]}